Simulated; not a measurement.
{"formula": "Hf2N2Se", "space_group": "P6_3/mmc", "property": "point defect", "of": {"defect": "Nb on Hf's site"}, "method": {"name": "HSE06 supercell at one k-point, with the atoms held where r²SCAN left them after a search in PBEsol, and corrected for its size", "program": "VASP 6.6.1, with our DFT code for the band gap and the permittivities, and pydefect 0.10.1 for the correction"}, "notes": ["Charges from +1 to −1 were calculated, in a supercell of 70 atoms whose images lie 9.6 Å apart. There, at one mean-value k-point, away from Γ, VASP relaxed ten defect structures with PBEsol, and then, with r²SCAN, the best at each charge that the defect held. A relaxation stops, often at its first step in the second functional, once it is predicted to gain under 4 meV more in the first or 8 meV in the second, and that gain is counted. One that runs out of steps may have up to 50 meV left. The size correction (after Kumagai and Oba) uses a static permittivity of 18 to 28 by axis.", "Where Nb has a partly filled d or f shell, its levels are less sure, since its structures and spins come from semilocal functionals, and a hybrid too can misplace such a shell.", "Only the nearest neighbours are listed, so longer bonds may be left out.", "A shallow level's depth isn't the hybrid's own, since the model takes its mass and permittivity from the study in r²SCAN."], "structure": {"cell": {"a": 3.616, "c": 13.185}, "sites": [["Hf", "4f", "1/3", "2/3", 0.0981], ["N", "4f", "1/3", "2/3", 0.5659], ["Se", "2b", 0, 0, 0.25]], "relaxed_in": "r²SCAN", "starting_structure": "a calculated one from the Open Quantum Materials Database"}, "values": {"host_band_gap_eV": 1.47, "stable_charges": [1, 0], "transition_levels": [{"charges": "+1/0", "above_valence_band_eV": 1.46, "below_conduction_band_eV": 0.01, "kind": "shallow donor"}]}, "ground_state": {"method": "r²SCAN", "program": "our DFT code", "energy_above_hull_meV_per_atom": 0, "magnetic_order": "none"}, "notes_on_the_results": {"notes": ["VASP then ran HSE06 on three of the defect's structures and on the perfect cell, with the atoms held. Those are the states that were stable in r²SCAN or might become so, with any other spin that lay lowest in PBEsol but that neither of the two could hold, and the hybrid hasn't tested any other charge. The valence-band top is the perfect cell's highest level, moved by r²SCAN's step from its k-point to the true top, and the gap of 1.5 eV is HSE06's by our DFT code. These values leave out spin–orbit coupling, which narrows the ground state's gap by 0.04 eV.", "As the Fermi level rises through the gap, the defect's charge goes from +1 to 0. (+1/0) is shallow: no deeper state of its electron was found, and a hydrogen-like model with a calculated band mass of 0.43 free-electron masses binds it by roughly 0.014 eV. No negative state was found to be stable in the gap (though the crossing (+1/−1) lies only 0.19 eV inside the conduction band).", "Counting from the valence-band top, the study from r²SCAN's energies, in the same gap, has (+1/0) shallow, about 0.014 eV from the conduction-band bottom by a hydrogen-like model.", "At a charge of +1, it has 4 N at 2.04 to 2.10 Å and 3 Se at 2.89 Å, where Hf had 4 N at 2.13 to 2.16 Å and 3 Se at 2.89 Å.", "The remaining notes are on the crystal's structure and ground state.", "An estimate puts this formula's other structure higher. It rests on a stored DFT result in VASP's r²SCAN+rVV10, shifted by a fit to the scale of our DFT code's r²SCAN. Only the shift depends on a structure that a learned potential relaxed.", "At its size, the gap in r²SCAN is typically 20 to 40% too narrow, by our tests, and can be under half the real one."], "on_the_method": {"known_error": "Twenty donors' levels were 0.13 eV from measured ones on average, but the eight deeper than 0.1 eV were 0.3 off and the worst 1.2."}}, "run_times": {"this_property": ["Our DFT code, r²SCAN single point (10 atoms, 98 k-points): 5 s on 4 vCPUs (AMD EPYC).", "Our DFT code, HSE06 single point with band energies (10 atoms, 128 k-points, bands at 1 k-point): 47 s on 16 vCPUs (AMD EPYC).", "Our DFT code, r²SCAN single point with band energies (10 atoms, 192 k-points, bands at 4 k-points): 5 s on 4 vCPUs (AMD EPYC).", "Our DFT code, r²SCAN DFPT Γ-point phonons, permittivity and Born charges with their ground state (10 atoms, 128 k-points, further k-points of its own for the field's response): 25 s on 16 vCPUs (AMD EPYC).", "pydefect, finite-size charge corrections, 18 runs: 2 to 6 s each on 4 vCPUs, summing to 55 s.", "Its runs, timed or not, include those on the perfect crystal, and the semilocal search for the defect's structures."]}}